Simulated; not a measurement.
{"formula": "AgBiSe2", "space_group": "R-3m", "property": "point defect", "of": {"defect": "Sn on Bi's site"}, "method": {"name": "HSE06 supercell at one k-point, with the atoms held where r²SCAN left them after a search in PBEsol, and corrected for its size", "program": "VASP 6.6.1, with our DFT code for the band gap and the permittivities, and pydefect 0.10.1 for the correction"}, "notes": ["Charges from +1 to −1 were calculated, in a supercell of 48 atoms whose images lie 10.9 Å apart. There, at one mean-value k-point, away from Γ, VASP relaxed nine defect structures with PBEsol, and then, with r²SCAN, the best at each charge that the defect held. A relaxation stops, often at its first step in the second functional, once it is predicted to gain under 4 meV more in the first or 8 meV in the second, and that gain is counted. One that runs out of steps may have up to 50 meV left. The size correction (after Kumagai and Oba) uses a static permittivity of 41 to 105 by axis.", "Only the nearest neighbours are listed, so longer bonds may be left out.", "The remaining notes are on the crystal's structure and ground state.", "A measured crystal that otherwise matches it is reported with a distortion to a lower symmetry, which the calculated one lacks.", "r²SCAN puts Cu's and Ag's filled d levels too high, so such a compound's gap is typically 0.6 to 1.1 eV too narrow, and can close.", "With spin–orbit coupling a gap in r²SCAN is usually too narrow, so it needn't be nearer the real one than the gap without."], "caution": "Some of these results are doubtful; see the notes after them.", "values": {"host_band_gap_eV": 0.72}, "structure": {"cell": {"a": 4.171, "c": 19.801}, "sites": [["Ag", "3a", 0, 0, 0], ["Bi", "3b", 0, 0, 0.5], ["Se", "6c", 0, 0, 0.2538]], "relaxed_in": "r²SCAN", "starting_structure": "a measured one from the Crystallography Open Database"}, "ground_state": {"method": "r²SCAN", "program": "our DFT code", "energy_above_hull_meV_per_atom": 0, "magnetic_order": "none"}, "notes_on_the_results": {"notes": ["VASP then ran HSE06 on three of the defect's structures and on the perfect cell, with the atoms held. Those are the states that were stable in r²SCAN or might become so, and the hybrid hasn't tested any other charge. The valence-band top is the perfect cell's highest level, moved by r²SCAN's step from its k-point to the true top, and the gap of 0.7 eV is HSE06's by our DFT code. These values leave out spin–orbit coupling, which narrows the ground state's gap by 0.28 eV.", "The study in r²SCAN has these doubts. At a charge of +1, but for the move of the valence-band top to HSE06's, holes are bound hardly more deeply than in the perfect crystal, if at all, and may lie on the host. So that charge isn't counted. Whether a charge more positive than −1 is stable isn't known, since that turns on an energy that this method can't give. The hybrid ran only on its structures, so a level beside a charge of +1 isn't settled here either.", "As the Fermi level rises through the gap, the defect's charge seems to go from +1 to −1. (+1/−1) isn't settled, and came out 0.28 eV above the valence-band top and 0.45 eV below the conduction-band bottom. It takes more than one electron at once (negative U), and there the charge 0 lies 0.15 eV higher.", "Counting from the valence-band top, the study from r²SCAN's energies, in the same gap, has (+1/−1) at 0.23 eV. Not all of that study's levels are settled.", "At a charge of −1, it has 6 Se at 2.98 to 3.01 Å, where Bi had 6 Se at 2.96 Å. At a charge of +1, it has 6 Se at 2.74 to 2.83 Å, where Bi had 6 Se at 2.96 Å.", "The remaining notes are on the crystal's structure and ground state.", "The crystal's relaxation began in space group P-3m1 with 12 atoms in the primitive cell, and ended within 0.03 Å of the higher symmetry of space group R-3m.", "Learned potentials relaxed some other structures of this formula and put them higher, and DFT didn't calculate them, so one may still be lower."], "on_the_method": {"known_error": "Twenty donors' levels were 0.13 eV from measured ones on average, but the eight deeper than 0.1 eV were 0.3 off and the worst 1.2."}}, "run_times": {"this_property": ["Our DFT code, HSE06 single point with band energies (4 atoms, 196 k-points, bands at 7 k-points): 80 s on 16 vCPUs (AMD EPYC).", "Our DFT code, HSE06 single point (4 atoms, 196 k-points): 23 s on 16 vCPUs (AMD EPYC).", "Our DFT code, r²SCAN single point with band energies (4 atoms, 196 k-points, bands at 4 k-points): 7 s on 4 vCPUs (AMD EPYC).", "Our DFT code, r²SCAN DFPT Γ-point phonons, permittivity and Born charges with their ground state (4 atoms, 256 k-points, 1,372-point k-mesh for the density and further k-points of its own for the field's response): 53 s on 16 vCPUs (AMD EPYC).", "pydefect, finite-size charge corrections, 10 runs: 2 to 3 s each on 4 vCPUs, summing to 26 s.", "Its runs, timed or not, include those on the perfect crystal, and the semilocal search for the defect's structures."]}}